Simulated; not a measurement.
{"formula": "CdCl2", "space_group": "R-3m", "property": "the optical frequencies, with the atoms that move in each", "method": {"name": "lattice dynamics at Γ, starting from the crystal as relaxed in AM05", "program": "VASP 6.6.1", "run_in": "AM05", "as_run": ["VASP calculated the vibrations at Γ from displacements in AM05, for the relaxed crystal."], "in_general": "The harmonic frequencies at the zone centre of the primitive cell are calculated in the ground state's own method and magnetic order, for a metal or an insulator. They leave out the longitudinal shift, anharmonicity and the rest of the zone, so they can't show that a crystal is stable. Against 15 or more crystals' measurements, r²SCAN's and HSE06's highest frequency was typically 2 or 3% off, more if soft. Our DFT code gives the force constants, or VASP the forces on displaced atoms, from which our own scripts take them. The scripts impose the crystal's symmetry and the acoustic sum rule, and find the modes."}, "notes": ["VASP calculated the vibrations at Γ from displacements in AM05, for the relaxed crystal."], "caution": "Some of these results are doubtful; see the notes after them.", "structure": {"cell": {"a": 3.846, "c": 28.663}, "sites": [["Cd", "3a", 0, 0, 0], ["Cl", "6c", 0, 0, 0.2838]], "relaxed_in": "AM05", "starting_structure": "a measured one from the Crystallography Open Database"}, "values": {"lowest_optical_vibration_at_Γ_in_cm⁻¹": 119, "highest_vibration_at_Γ_without_the_longitudinal_shift_in_cm⁻¹": 218}, "notes_on_the_results": {"notes": ["Optical vibrations at Γ in cm⁻¹, each with the element that has the largest share of its kinetic energy: 119 (×2, 100% Cl), 144 (×2, 61% Cl), 212 (100% Cl), 218 (61% Cl). In a polar crystal these are the transverse frequencies.", "Each element's frequency in cm⁻¹, if one of its atoms moved in every primitive cell, all in step, with the other atoms held, as a root mean square over sites and directions: Cd 107 and Cl 146. That leaves out the forces between an atom and its own copies, the nearest 3.8 Å away, so an atom that moved alone could be far faster. The root mean square of all the frequencies at Γ, with the three acoustic ones as zero, is 134 cm⁻¹."], "on_the_method": {"caveats": ["Its layers, chains or molecules are all but unbound in this functional, so its volume probably depends on where the relaxation stopped."]}}, "run_times": {"this_calculation": ["VASP, AM05 forces in one displaced cell for Γ phonons, 3 runs (3 atoms, 100 k-points): 2.8 to 3.2 min each on 16 vCPUs, summing to 9.0 min."]}}